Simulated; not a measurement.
{"formula": "BiTaO4", "space_group": "Pnna", "property": "point defect", "of": {"defect": "O vacancy", "site": ["O", "8e", 0.1435, 0.6959, 0.0058]}, "method": {"name": "HSE06 supercell at one k-point, with the atoms held where r²SCAN left them after a search in PBEsol, and corrected for its size", "program": "VASP 6.6.1, with our DFT code for the band gap and the permittivities, and pydefect 0.10.1 for the correction", "known_error": "Seven anion vacancies' levels were 0.5 eV from measured ones on average."}, "notes": ["A charge more negative than −2 would be unusual for this defect, and isn't counted.", "Only the nearest neighbours are listed, so longer bonds may be left out.", "In such a compound of Bi and Ta, HSE06's gap may be too wide as well as too narrow, and the levels' depths err with it.", "The remaining notes are on the crystal's structure and ground state.", "With spin–orbit coupling a gap in r²SCAN is usually too narrow, so it needn't be nearer the real one than the gap without."], "caution": "Some of these results are doubtful; see the notes after them.", "values": {"host_band_gap_eV": 4.45, "stable_charges": [2, -2], "further_charges_may_be_stable": true, "transition_levels": [{"charges": "+2/-2", "above_valence_band_eV": 3.51, "below_conduction_band_eV": 0.94}]}, "structure": {"cell": {"a": 5.66, "b": 11.801, "c": 4.985}, "sites": [["Bi", "4c", 0.25, 0, 0.2209], ["Ta", "4d", 0.6361, 0.25, 0.25], ["O", "8e", 0.0849, 0.0977, 0.9123], ["O", "8e", 0.1435, 0.6959, 0.0058]], "relaxed_in": "r²SCAN", "starting_structure": "a measured one from the Crystallography Open Database"}, "ground_state": {"method": "r²SCAN", "program": "our DFT code", "energy_above_hull_meV_per_atom": 0, "magnetic_order": "none"}, "notes_on_the_results": {"notes": ["Charges from +2 to −4 were calculated, in a supercell of 96 atoms whose images lie 11.3 Å apart. There, at one mean-value k-point, away from Γ, VASP relaxed 18 defect structures with PBEsol, and then, with r²SCAN, the best at each charge that the defect held. A relaxation stops, often at its first step in the second functional, once it is predicted to gain under 4 meV more in the first or 8 meV in the second, and that gain is counted. One that runs out of steps may have up to 50 meV left. The size correction (after Kumagai and Oba) uses a static permittivity of 30 to 112 by axis. Of two sites it is on the one that is lowest at a charge of +2, by 0.37 eV in PBEsol. Its other charges were started only there, and on another site its levels may differ.", "VASP then ran HSE06 on eight of the defect's structures and on the perfect cell, with the atoms held. Those are the states that were stable in r²SCAN or might become so, and the hybrid hasn't tested any other charge. The valence-band top is the perfect cell's highest level, moved by r²SCAN's step from its k-point to the true top, and the gap of 4.5 eV is HSE06's by our DFT code. These values leave out spin–orbit coupling, which narrows the ground state's gap by 0.27 eV.", "The study in r²SCAN has these doubts. At a charge of −4, but for the move of the conduction-band bottom to HSE06's, electrons are bound hardly more deeply than in the perfect crystal, if at all, and may lie on the host. So that charge isn't counted. A separate search, for the crystal's neutral vacancies, which our DFT code relaxed from a learned potential's guesses, found this defect lower, with a formation energy at the valence-band top of 1.92 eV at a charge of 0, though perhaps on another site. So a stable charge or a level may be missing or wrong here. Whether a charge more negative than −2 is stable isn't known, since that turns on an energy that this method can't give. The hybrid ran only on its structures, so a level beside a charge of −4 isn't settled here either.", "As the Fermi level rises through the gap, the defect's charge seems to go from +2 to −2, then −4. (+2/−2) lies 3.51 eV above the valence-band top and 0.94 eV below the conduction-band bottom. It takes more than one electron at once (negative U), and there the charge +1 lies 0.48 eV higher, 0 lies 0.36 eV higher and −1 lies 0.43 eV higher. (−2/−4) isn't settled, and came out 3.90 eV above the valence-band top and 0.55 eV below the conduction-band bottom. It takes more than one electron at once (negative U), and there the charge −3 lies 0.27 eV higher.", "Counting from the valence-band top, the study from r²SCAN's energies, in the same gap, has (+2/−2) at 3.52 eV; (−2/−4) at 3.89 eV. Not all of that study's levels are settled.", "At a charge of +2, its 2 nearest Ta (at first 1.89 to 2.10 Å away) move by 0.2 to 0.5 Å outwards. At a charge of −2, one Bi atom nearby moves 1.2 Å towards the site, and then has 3 O at 2.42 to 2.79 Å. At a charge of −4, one Bi atom nearby moves 1.2 Å towards the site, and then has 3 O at 2.47 to 2.82 Å.", "At a charge of −4 the defect has more electrons than its kind usually holds. The extra electrons may be trapped on the host's atoms beside it, and no run shows whether they would be lower if trapped far away.", "The remaining notes are on the crystal's structure and ground state.", "Without spin–orbit coupling, a wide gap in r²SCAN of an oxide of Bi is typically within about 10% of the measured edge of absorption."]}, "run_times": {"this_property": ["Our DFT code, r²SCAN single point (24 atoms, 24 k-points): 12 s on 4 vCPUs (AMD EPYC).", "Our DFT code, HSE06 single point with band energies (24 atoms, 18 k-points, bands at 3 k-points): 68 s on 16 vCPUs (AMD EPYC).", "Our DFT code, r²SCAN single point with band energies (24 atoms, 64 k-points, bands at 4 k-points): 22 s on 4 vCPUs (AMD EPYC).", "Our DFT code, r²SCAN DFPT Γ-point phonons, permittivity and Born charges with their ground state (24 atoms, 24 k-points, further k-points of its own for the field's response): 68 s on 16 vCPUs (AMD EPYC).", "Our DFT code, r²SCAN DFPT Γ-point phonons with their ground state (24 atoms, 120 k-points): 2.3 min on 16 vCPUs (AMD EPYC).", "pydefect, finite-size charge corrections, 35 runs: 2 to 7 s each on 4 vCPUs, summing to 99 s.", "Its runs, timed or not, include those on the perfect crystal, and the semilocal search for the defect's structures."]}}